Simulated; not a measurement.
{"formula": "Al2CS", "space_group": "P-4m2", "property": "point defect", "of": {"defect": "Mg on Al's site"}, "method": {"name": "HSE06 supercell at one k-point, with the atoms held where r²SCAN left them after a search in PBEsol, and corrected for its size, with a higher spin's energy counted from its closed shell's by a second code", "program": "VASP 6.6.1, with our DFT code for the band gap and the permittivities, our DFT code for the energy of a higher spin against its closed shell, and pydefect 0.10.1 for the correction", "known_error": "Only two deep acceptors' levels were checked, which were 0.06 and 0.13 eV deeper than measured. None of those checks against measurement had a state whose energy was counted from its closed shell's by a second code, as one is here."}, "notes": ["Charges from +1 to −1 were calculated, in a supercell of 64 atoms whose images lie 10.3 Å apart. There, at one mean-value k-point, away from Γ, VASP relaxed eight defect structures with PBEsol, and then, with r²SCAN, the best at each charge that the defect held. A relaxation stops, often at its first step in the second functional, once it is predicted to gain under 4 meV more in the first or 8 meV in the second, and that gain is counted. One that runs out of steps may have up to 50 meV left. The size correction (after Kumagai and Oba) uses a static permittivity of 9.4 to 11.0 by axis."], "caution": "The crystal's structure or ground state is in some doubt; see the notes after the results.", "values": {"host_band_gap_eV": 1.19, "stable_charges": [1, 0, -1], "transition_levels": [{"charges": "+1/0", "above_valence_band_eV": 0.3, "below_conduction_band_eV": 0.88}, {"charges": "0/-1", "above_valence_band_eV": 0.87, "below_conduction_band_eV": 0.31}]}, "structure": {"cell": {"a": 3.443, "c": 5.131}, "sites": [["Al", "2g", 0, 0.5, 0.1885], ["C", "1a", 0, 0, 0], ["S", "1c", 0.5, 0.5, 0.5]], "relaxed_in": "r²SCAN", "starting_structure": "a calculated one from the Open Quantum Materials Database"}, "ground_state": {"method": "r²SCAN", "program": "our DFT code", "energy_above_hull_meV_per_atom": 48, "magnetic_order": "none"}, "notes_on_the_results": {"notes": ["VASP then ran HSE06 on four of the defect's structures and on the perfect cell, with the atoms held. Those are the states that were stable in r²SCAN or might become so, and the hybrid hasn't tested any other charge. The valence-band top is the perfect cell's highest level, moved by r²SCAN's step from its k-point to the true top, and the gap of 1.2 eV is HSE06's by our DFT code.", "As the Fermi level rises through the gap, the defect's charge goes from +1 to 0, then −1. (+1/0) lies 0.30 eV above the valence-band top and 0.88 eV below the conduction-band bottom. (0/−1) lies 0.87 eV above the valence-band top and 0.31 eV below the conduction-band bottom.", "At a charge of −1, it has 2 C at 2.13 Å and 2 S at 2.44 Å, where Al had 2 C at 1.97 Å and 2 S at 2.35 Å. At a charge of 0, with one unpaired electron and 65% of the atoms' spin on two C, it has 2 C at 2.19 Å and 2 S at 2.41 Å, where Al had 2 C at 1.97 Å and 2 S at 2.35 Å. At a charge of +1, with two unpaired electrons and 57% of the atoms' spin on two C, it has 2 C at 2.21 Å and 2 S at 2.42 Å, where Al had 2 C at 1.97 Å and 2 S at 2.35 Å.", "Where a closed shell's last filled and first empty orbitals lay close in energy and were at least partly localised, our DFT code relaxed it in r²SCAN both without spin and as a triplet. For the charge of +1, where they lay 0.21 eV apart, the triplet was then relaxed in VASP too, and there it lies 1.13 eV lower than the closed shell once the spread carriers have moved with the band edges (0.20 eV lower before), and so takes its place. Our DFT code then ran HSE06 on both spins, each held at its own structure in r²SCAN. The higher spin's energy is VASP's for the closed shell plus our DFT code's difference, and its atoms' spins are our DFT code's, by Hirshfeld's partition. In HSE06 the triplet at +1 is 0.34 eV lower than the closed shell, and takes its place. No state with opposed spins and no net moment was sought.", "Each charge's spin was chosen at a k-point that splits degenerate levels, and in PBEsol unless another came close there or a triplet was run as above, so a higher one may be the true one. Only the nearest neighbours are listed, so longer bonds may be left out.", "The remaining notes are on the crystal's structure and ground state.", "The crystal lies 48 meV per atom above another structure of this formula, one from OQMD in space group I-42d.", "At its size, the gap in r²SCAN is typically 20 to 40% too narrow, by our tests, and can be under half the real one."]}, "run_times": {"this_property": ["Our DFT code, r²SCAN single point (4 atoms, 150 k-points): 5 s on 4 vCPUs (Intel Xeon).", "Our DFT code, HSE06 single point with band energies (4 atoms, 256 k-points, bands at 1 k-point): 13 s on 16 vCPUs (Intel Xeon).", "Our DFT code, r²SCAN single point with band energies (4 atoms, 432 k-points, bands at 4 k-points): 8 s on 4 vCPUs (Intel Xeon).", "Our DFT code, r²SCAN DFPT Γ-point phonons, permittivity and Born charges with their ground state (4 atoms, 256 k-points, further k-points of its own for the field's response): 20 s on 4 vCPUs (AMD EPYC).", "pydefect, finite-size charge corrections, 18 runs: 2 to 6 s each on 4 vCPUs, summing to 48 s.", "Our DFT code, r²SCAN relaxation of a supercell's atoms, to compare its spins, 2 runs (64 atoms, 1 k-point): 72 s (2 steps) and 3.6 min (spin-polarised, 4 steps) on 4 vCPUs (Intel Xeon).", "Our DFT code, HSE06 single point of a supercell, to compare its spins, 2 runs (64 atoms, 1 k-point): 60 s and 3.5 min (spin-polarised) on 4 vCPUs (Intel Xeon).", "Its runs, timed or not, include those on the perfect crystal, and the semilocal search for the defect's structures."]}}